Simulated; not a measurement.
{"formula": "ScAl3", "space_group": "Pm-3m", "property": "relaxed structure and ground state", "method": {"name": "SCAN", "program": "VASP 6.6.1", "in_general": "The crystal is relaxed with density functional theory in VASP, a plane-wave PAW code, using SCAN, a meta-GGA functional, with spin. DFT starts from a learned potential's guess (PET-MAD or PET-OMat) where that lies near the starting structure, and from the starting structure too where the guess goes far. A few collinear magnetic orders are tried wherever a moment survives, and the relaxation keeps the starting symmetry unless such an order lowers it. All this is at 0 K, for perfectly ordered crystals, without zero-point energy, spin–orbit coupling, a Hubbard U or long-range dispersion forces. VASP gives the energies, forces and stresses, and our own optimiser moves the atoms and the cell, with the stress corrected for the finite cutoff."}, "structure": {"cell": {"a": 4.08}, "sites": [["Sc", "1a", 0, 0, 0], ["Al", "3c", 0, 0.5, 0.5]], "relaxed_in": "SCAN", "starting_structure": "a calculated one from the Materials Project", "before_relaxation": {"space_group": "Pm-3m", "cell": {"a": 4.088}, "sites": [["Sc", "1a", 0, 0, 0], ["Al", "3c", 0, 0.5, 0.5]]}}, "values": {"volume_Å3_per_atom": 16.98, "density_g_per_cm3": 3.08, "formation_energy_eV_per_atom": -0.467, "band_gap_eV": 0.0, "magnetic_order": "none"}, "notes_on_the_results": {"notes": ["Relaxed ScAl₃: space group Pm-3m, 4 atoms in the primitive cell, 16.98 Å³ per atom, 3.08 g/cm³", "Neighbours: Sc has 12 Al at 2.88 Å [cuboctahedron]. Al has 4 Sc at 2.88 Å and 8 Al at 2.88 Å [cuboctahedron].", "Formation energy: −0.467 eV per atom, from hcp Sc (space group P6_3/mmc, ferromagnetic in SCAN, unlike the real metal) and fcc Al (space group Fm-3m).", "Magnetism: no moments survive from a start with parallel spins.", "Band gap (SCAN): none, so it is a metal. The density of states at the Fermi level, averaged over about 0.1 eV, is 0.32 per eV per atom."]}, "run_times": {"this_calculation": ["VASP, SCAN single point (4 atoms, 5×5×5 k-mesh, spin-polarised, light settings): 25 s on 4 vCPUs (Intel Xeon).", "The learned potential PET-OMat, finite-difference Hessian to precondition DFT's relaxation, 2 runs (4 atoms): 9 to 11 s each on 4 vCPUs (AMD EPYC).", "VASP, SCAN relaxation, 2 runs (4 atoms, 3 steps): 49 s (250 k-points) and 1.7 min (1,458 k-points) on 4 vCPUs (Intel Xeon).", "VASP, SCAN single point with band energies (4 atoms, 686 k-points, bands at 78 k-points): 54 s on 4 vCPUs (Intel Xeon).", "Together these used 17 vCPU-minutes."]}}